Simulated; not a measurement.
{"material": "Fm-3m ZrN(100) on I4/mmm TaNi₂(112)", "family": "joints between two conductors", "design": {"substrate": "TaNi2", "film": "ZrN", "fit": 1}, "method": "One abrupt interface between two stoichiometric slabs in vacuum, at 0 K, with the film strained to the substrate. Indices are on the axes of each space group's standard setting. Each crystal was relaxed beforehand in r²SCAN+rVV10 in VASP. The learned potential PET-MAD ranked its faces and endings, and with D3 chose the arrangement, and but for magnetic metals and some other magnets set the film's thinning and inner displacements and each slab's far face, which DFT holds as they are. r²SCAN+rVV10 in our DFT code (PAW, 480 eV, dipole correction) relaxed up to 6 Å on each side of the interface, and the same atoms of each slab alone, for up to three pairs of endings. The values are those of the pair with the highest work of separation less the cost of its two cuts, which is the potential's less what the bare slabs gain in DFT.", "check_against_measurements": {"summary": "The works were compared with published values for 30 pairs. The 6 pairs of solid elements, whose values rest on estimated surface energies, were 0.27 J/m² off (root mean square), but the 24 of a metal on a carbide, nitride or boride, mostly measured as liquid drops and then raised by 28% (the median by which the solid metals' calculated surface energies exceed their liquids' measured surface tensions), were 1.3 J/m² too high on average, and their differences hardly beat predicting none (1.15 against 1.26 J/m²). The work functions of 41 faces, nearly all of elements, were 0.31 eV off, and 0.11 eV too low on average. Works between other compounds, and the distance, are unchecked. About a fifth of the library was added after this comparison: most of its magnets, ordered alloys and semimetals, every crystal of over 24 atoms, and those with Pr, Nd or a noble gas.", "properties": {"work of separation": {"bar": "missed, with an error in a change of 1.18 J/m², against a bar of 0.45 and 1.44 for predicting no change", "least_change_taken_as_resolved": "1.45 J/m²"}, "contact potential": {"bar": "missed, with an error in a change of 0.41 eV, against a bar of 0.30 and 0.82 for predicting no change", "least_change_taken_as_resolved": "0.45 eV"}}}, "warnings": ["Nothing tests how far the two crystals would react in time, or whether this interface could be grown. Other faces, endings or oxygen contents can give very different values."], "substrate": {"formula": "TaNi2", "space_group": "I4/mmm", "lattice_lengths_A": [3.135, 3.135, 7.807], "face": "(112)", "cells_in_the_ending": 1, "outer_planes_before_relaxing": "Ni, Ta at 0.6 Å, Ni at 1.3 Å, Ni at 1.9 Å", "on_the_relaxed_bare_face": "each element's outermost atom lies at a depth of 0.0 Å for Ni and 0.4 Å for Ta", "bare_work_function_eV": 3.87}, "film": {"formula": "ZrN", "space_group": "Fm-3m", "lattice_lengths_A": [4.58, 4.58, 4.58], "face": "(100)", "cells_in_the_ending": 1, "outer_planes_before_relaxing": "ZrN, ZrN at 2.3 Å", "on_the_relaxed_bare_face": "each element's outermost atom lies at a depth of 0.0 Å for N and 0.2 Å for Zr", "note": "The lattice lengths are the unstrained crystal's, and the bare levels the strained film's.", "bare_work_function_eV": 2.06}, "fit": "2 cells of ZrN(100) on 1 of TaNi₂(112), with [010] along [1-10], in 19.9 Å² and 42 atoms; the film is strained by −2.0% and −3.2% in the plane and +1.0% along its normal", "values": {"work_of_separation_J_per_m2": 4.19, "shortest_distance_across_A": 2.02, "contact_potential_eV": -1.8}, "standard_errors": {}, "definitions": {"work_of_separation_J_per_m2": "The energy to part the interface into two relaxed slabs, with the film still strained.", "shortest_distance_across_A": "The shortest distance between an atom of the substrate and one of the film.", "contact_potential_eV": "The film's work function less the substrate's, on the bare faces that join."}, "search": ["the learned potential PET-MAD, with D3's dispersion, relaxed 30 placings of 3 pairs of endings, and has a work of separation of 4.00 J/m² for this one", "TaNi₂ ends, before relaxing and in one cell of its face, in Ni, Ta at 0.6 Å, Ni at 1.3 Å, Ni at 1.9 Å", "ZrN ends, before relaxing and in one cell of its face, in ZrN, ZrN at 2.3 Å"], "other_endings": ["in the same DFT with TaNi₂ ending in Ni, Ni at 0.6 Å, Ta at 1.3 Å, Ni at 1.9 Å, which ranks 0.48 J/m² behind: contact potential −2.41 eV and work of separation 4.00 J/m², with a bare work function of 4.48 eV for TaNi₂ and N–Ni nearest across (its joined cell's furthest atom, of Ni, moved 0.43 Å)", "in the same DFT with TaNi₂ ending in Ta, Ni at 0.6 Å, Ni at 1.3 Å, Ta at 1.9 Å, which ranks 0.86 J/m² behind: contact potential −1.40 eV and work of separation 3.61 J/m², with a bare work function of 3.46 eV for TaNi₂ and N–Ta nearest across (its joined cell's furthest atom, of Zr, moved 0.25 Å)"], "bonding": "shortest distance across 2.02 Å (N–Ni, the film's atom first); contacts within 1.17 times their covalent radii and 0.7 Å of both atoms' shortest: N–Ni 5.0 per nm² at 2.02 Å, N–Ta 5.0 per nm² at 2.21 Å, Zr–Ni 15.1 per nm² at 2.61–3.22 Å", "structure": {"cell_A": [[4.433, 0.0, 0.0], [0.0, 4.489, 0.0], [0.0, 0.0, 38.4]], "symbols": "Ni Ta Ni Ni Ta Ni Ni Ta Ni Ni Ta Ni Ni Ta Ni Ni Ta Ni Zr N Zr N Zr N Zr N Zr N Zr N Zr N Zr N Zr N Zr N Zr N Zr N", "substrate_atoms": 18, "positions_from_the_learned_potential_A": [[4.42, 4.21, 7.22], [2.21, 1.02, 7.65], [4.43, 2.04, 8.35], [2.21, 3.3, 8.74], [4.43, 4.34, 9.57], [2.21, 1.07, 10.08], [4.43, 2.11, 10.89], [2.22, 3.29, 11.46], [4.43, 4.39, 12.14], [2.22, 1.11, 12.65], [4.43, 2.16, 13.43], [2.22, 3.38, 13.92], [4.43, 4.36, 14.77], [2.22, 1.16, 15.25], [0.0, 2.06, 16.2], [2.22, 3.5, 16.44], [0.0, 4.3, 17.28], [2.22, 1.41, 17.69], [2.22, 1.72, 30.95], [0.01, 1.72, 31.18], [2.22, 3.96, 28.74], [2.22, 1.72, 28.78], [2.22, 1.72, 26.45], [0.01, 1.72, 26.45], [2.22, 3.96, 24.14], [2.22, 1.72, 24.14], [2.22, 1.72, 21.86], [2.22, 3.96, 21.79], [2.22, 3.94, 19.47], [2.22, 1.73, 19.66], [0.0, 3.96, 30.95], [2.22, 3.96, 31.18], [0.0, 1.72, 28.74], [0.0, 3.96, 28.78], [0.01, 3.96, 26.45], [2.22, 3.96, 26.45], [0.01, 1.72, 24.14], [0.01, 3.96, 24.14], [0.0, 3.96, 21.81], [0.01, 1.72, 21.79], [0.0, 1.76, 19.47], [0.01, 3.98, 19.46]], "relaxed_positions_A": [[4.42, 4.21, 7.22], [2.21, 1.02, 7.65], [4.43, 2.04, 8.35], [2.21, 3.3, 8.74], [4.43, 4.34, 9.57], [2.21, 1.07, 10.08], [4.43, 2.11, 10.89], [2.22, 3.29, 11.46], [4.43, 4.39, 12.14], [2.22, 1.09, 12.67], [4.43, 2.15, 13.43], [2.22, 3.36, 13.94], [4.43, 4.36, 14.76], [2.22, 1.13, 15.28], [0.0, 2.05, 16.22], [2.22, 3.48, 16.45], [0.0, 4.26, 17.29], [2.22, 1.42, 17.72], [2.22, 1.75, 31.01], [0.0, 1.75, 31.23], [2.22, 3.99, 28.8], [2.22, 1.74, 28.83], [2.22, 1.75, 26.5], [0.0, 1.75, 26.5], [2.22, 3.99, 24.19], [2.22, 1.75, 24.19], [2.22, 1.74, 21.91], [2.22, 3.99, 21.82], [2.22, 3.96, 19.46], [2.22, 1.75, 19.71], [0.0, 3.99, 31.01], [2.22, 3.99, 31.23], [0.0, 1.74, 28.8], [0.0, 3.99, 28.83], [0.0, 3.99, 26.5], [2.22, 3.99, 26.5], [0.0, 1.75, 24.19], [0.0, 3.99, 24.19], [0.0, 3.99, 21.8], [0.0, 1.74, 21.81], [0.0, 1.78, 19.43], [0.0, 4.0, 19.49]], "largest_force_eV_per_A": 0.043}, "run_times": ["structure search with the learned potential PET-MAD and D3 (42 atoms): 133 s on 16 vCPUs (AMD EPYC).", "r²SCAN+rVV10 relaxation of a slab in our DFT code, 7 runs (18 to 42 atoms): 28 to 98 s each on 16 vCPUs (AMD EPYC, Intel Xeon).", "r²SCAN+rVV10 single point of a slab in our DFT code, 7 runs (18 to 42 atoms): 26 to 252 s each on 16 vCPUs (Intel Xeon)."]}